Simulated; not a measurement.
{"formula": "La3MnO6", "space_group": "Cmc2_1", "property": "electronic permittivity and Born charges", "method": {"name": "HSE06 perturbation theory, with the ions held, on the structure from r²SCAN+U (U = 1.7 eV on Mn), in its magnetic order", "program": "dft", "known_error": "In our tests of HSE06 on 15 magnetic insulators, beside four in which it gave no value or didn't finish, the electronic permittivity was typically 6% from the measured one, and no crystal's mean error was much over 10%, except in two compounds of Eu, whose values were 20 and 51% too high."}, "notes": ["The indices and the reflectance, at normal incidence, hold well below the gap and above the vibrations, and the polarisability is by Clausius and Mossotti's relation. A single permittivity is a mean over directions, and the single index and the reflectance follow from the mean electronic permittivity. The principal indices are listed lowest first, and the birefringence is their spread.", "Tensors have x along a and y in the plane of a and b, and a Born tensor is that of the atom at its site's listed position, with a row for each direction of the field. An element's sites are numbered in the structure's order.", "The structure's stability wasn't tested in HSE06.", "The remaining notes are on the crystal's structure and ground state.", "In our tests on oxides, the gap in r²SCAN with a U missed measured ones by 0.5 eV on average, and was about as often too wide as too narrow.", "r²SCAN+U can choose the wrong magnetic order, or give one to a crystal that really has none."], "caution": "Some of these results are doubtful; see the notes after them.", "values": {"electronic_permittivity": 4.14, "refractive_index": 2.03, "principal_refractive_indices": [2.015, 2.021, 2.067], "birefringence": 0.051, "reflectance_below_the_gap": 0.116, "electronic_polarisability_Å3_per_formula_unit": 19.5, "electronic_permittivity_tensor": [[4.06, 0, 0], [0, 4.08, 0], [0, 0, 4.27]], "born_charges_e": [{"site": "La1", "mean": 3.96, "tensor": [[3.58, 0, 0], [0, 4.11, -0.08], [0, 0.12, 4.18]]}, {"site": "La2", "mean": 4.14, "tensor": [[4.27, 0.5, 0.68], [0.3, 3.99, -0.01], [0.33, -0.15, 4.17]]}, {"site": "Mn", "mean": 3.08, "tensor": [[3.12, 0, 0], [0, 2.52, 0.22], [0, 0.3, 3.61]]}, {"site": "O1", "mean": -2.64, "tensor": [[-2.1, 0, 0], [0, -2.18, -0.59], [0, -0.25, -3.64]]}, {"site": "O2", "mean": -2.29, "tensor": [[-2.05, 0, 0], [0, -2.52, -0.31], [0, -0.43, -2.3]]}, {"site": "O3", "mean": -2.56, "tensor": [[-2.89, 0.76, -0.36], [0.52, -2.52, -0.2], [0.01, -0.22, -2.27]]}, {"site": "O4", "mean": -2.64, "tensor": [[-2.65, -0.12, -0.11], [-0.09, -2.44, -0.16], [-0.05, -0.14, -2.83]]}]}, "structure": {"cell": {"a": 9.507, "b": 11.722, "c": 5.722}, "sites": [["La", "4a", 0, 0.1054, 0], ["La", "8b", 0.199, 0.3882, 0.0379], ["Mn", "4a", 0, 0.3223, 0.5704], ["O", "4a", 0, 0.2832, 0.2483], ["O", "4a", 0, 0.4515, 0.7546], ["O", "8b", 0.1543, 0.2472, 0.7309], ["O", "8b", 0.1572, 0.0102, 0.2717]], "relaxed_in": "r²SCAN+U (U = 1.7 eV on Mn)", "starting_structure": "a calculated one from the Open Quantum Materials Database"}, "ground_state": {"method": "r²SCAN+U", "program": "dft", "energy_above_hull_meV_per_atom": 84, "magnetic_order": "ferromagnetic", "kind_of_order_is_decided_in_this_method": false}, "notes_on_the_results": {"notes": ["Where the gap without exact exchange is narrow or closed, as it is here, HSE06's electronic permittivity can be far off.", "The remaining notes are on the crystal's structure and ground state.", "The magnetic order is undecided, since the lowest states are too close to rank with confidence.", "The gap depends on the order: in r²SCAN+U and on the same k-points, another state, with opposed spins and no net moment, has a gap that is 0.15 eV wider."]}, "run_times": {"this_property": ["HSE06 single point (20 atoms, 32 k-points, spin-polarised): 6.2 min on 16 vCPUs (Intel Xeon).", "HSE06 DFPT permittivity and Born charges with their ground state (20 atoms, 32 k-points, further k-points of its own for the field's response, spin-polarised): 5.1 min on 32 vCPUs (AMD EPYC).", "Together these used 4.4 vCPU-hours."]}}